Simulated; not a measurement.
{"formula": "GeN2Br2", "space_group": "C2/m", "property": "spin–orbit splittings at the band edges", "method": {"name": "r²SCAN with spin–orbit coupling", "program": "dft", "known_error": "In our tests on 11 semiconductors with no atom heavier than tellurium, r²SCAN's split-off energies were typically 5% under the measured ones (in Carrier and Wei, arXiv:cond-mat/0403409), while its gaps are usually too narrow, and its spin splittings have had only one test against measurement (Sakano et al., arXiv:1205.3005)."}, "notes": ["The bands, and so the gap, were made self-consistent with spin–orbit coupling, with no atom moved.", "The crystal has an inversion, which with time reversal keeps every level twofold, so no band's spins are split.", "Coordinates of k are in the reciprocal axes of the conventional cell.", "The remaining notes are on the crystal's structure and ground state.", "The gap in r²SCAN+rVV10 is typically 20 to 30% too narrow, by our tests."], "values": {"r²SCAN_gap_without_the_coupling_eV": 2.67, "r²SCAN_gap_with_the_coupling_eV": 2.64, "valence_top_at": "near k = (0.35, 0.13, 0.17)", "conduction_bottom_at": "zone-boundary point k = (0, 0, 0.5)", "valence_spin_splitting_meV": 0, "valence_spin_splitting_coefficient_α_eV_Å": 0, "conduction_spin_splitting_meV": 0, "conduction_spin_splitting_coefficient_α_eV_Å": 0}, "structure": {"cell": {"a": 6.896, "b": 3.98, "c": 9.66, "beta": 98}, "sites": [["Ge", "2a", 0, 0, 0], ["N", "4i", 0.0584, 0, 0.467], ["Br", "4i", 0.3661, 0, 0.1691]], "relaxed_in": "r²SCAN+rVV10", "starting_structure": "a calculated one from the Alexandria database"}, "ground_state": {"method": "r²SCAN+rVV10", "program": "dft", "energy_above_hull_meV_per_atom": 62, "magnetic_order": "none"}, "notes_on_the_results": {"notes": ["Without the coupling, neither edge is a threefold level that lies clear of the other bands, so no split-off energy is given."]}, "run_times": {"this_property": ["r²SCAN single point, 2 runs (5 atoms): 5 s (72 k-points) and 10 s (288 k-points) on 4 vCPUs (Intel Xeon).", "r²SCAN single point with band energies, 2 runs (5 atoms, 72 k-points): 6 s (bands at 32 k-points) and 10 s (bands at 141 k-points) on 4 vCPUs (Intel Xeon).", "r²SCAN+SOC single point with band energies (5 atoms, 72 k-points, with a search for the band edges over many further k-points): 4 s on 16 vCPUs (Intel Xeon).", "Together these used 3.1 vCPU-minutes."]}}